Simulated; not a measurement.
{"formula": "Y3AgGa12", "space_group": "P4/mmm", "property": "relaxed structure and formation energy", "method": {"name": "r²SCAN", "program": "dft", "known_error": "On alloys and other crystals with few anions or none in our tests, it missed measured formation enthalpies by 0.05 eV per atom and volumes by 1.5% on average. Its competing phases and elements may have used any of our builds. Put on one zero, their energies agreed within 0.13 meV per atom in nine of ten, but about one magnetic run in fifty ended in another state."}, "notes": ["The hull is built from a list of measured and predicted phases of these elements, in the same method. Most of those were relaxed by a learned potential and then loosely by DFT, which in a few left the potential's cell as it was.", "In our tests the cohesive energies of 22 transition metals missed by 0.4 eV per atom on average, and a compound carries its elements' errors in proportion.", "The states at the Fermi level are averaged over about 0.1 eV.", "A label such as Y1 counts that element's sites, in the structure's order.", "The formation energy is relative to hcp Y (ferromagnetic in r²SCAN, unlike the real metal; the moments lower that metal by about 40 meV per Y atom), fcc Ag and α-Ga.", "Our list of phases has no other structure of this formula, so none was compared."], "values": {"formation_energy_eV_per_atom": -0.363, "energy_above_hull_meV_per_atom": 85, "cohesive_energy_eV_per_atom": 3.44, "band_gap_eV": 0.0, "states_at_fermi_level_per_eV_per_atom": 0.31, "unenhanced_sommerfeld_coefficient_mJ_per_K2_per_mol_of_atoms": 0.72, "density_g_per_cm3": 6.68, "volume_Å3_per_atom": 18.82, "magnetic_order": "none", "dimensions_of_bonding": 3, "is_polar": false, "nearest_neighbours_Å": {"Ga–Ga": 2.81, "Ag–Ga": 2.84, "Y–Ga": 2.97}, "neighbours": {"Y1": "12 Ga (4 at 2.97 and 8 at 3.03 Å) [cuboctahedron]", "Y2": "12 Ga (4 at 2.99 and 8 at 3.06 Å) [cuboctahedron]", "Ag": "12 Ga (8 at 2.84 and 4 at 2.97 Å) [cuboctahedron]", "Ga1": "4 Y at 2.97 Å and 8 Ga at 3.03 Å [cuboctahedron]", "Ga2": "8 Ga at 2.84 Å and 4 Ag at 2.97 Å [cuboctahedron]", "Ga3": "8 Ga (4 at 2.81 and 4 at 3.33 Å) and 4 Y at 2.99 Å [cuboctahedron]", "Ga4": "8 Ga (2 at 2.81, 4 at 2.97 and 2 at 3.03 Å) and 4 Y (2 at 3.03 and 2 at 3.06 Å) [cuboctahedron]", "Ga5": "2 Ag at 2.84 Å, 8 Ga (2 at 2.84, 4 at 2.97 and 2 at 3.33 Å) and 2 Y at 3.06 Å"}, "lowest_mixture_of_other_formulas": [{"formula": "YGa6", "space_group": "P4/nbm", "share_of_atoms": 0.481, "formation_energy_eV_per_atom": -0.345, "structure_is_from": "the Materials Project"}, {"formula": "YAgGa3", "space_group": "I-4m2", "share_of_atoms": 0.312, "formation_energy_eV_per_atom": -0.479, "structure_is_by_analogy": true}, {"formula": "Y3Ga8", "space_group": "C2/m", "share_of_atoms": 0.206, "formation_energy_eV_per_atom": -0.64, "structure_is_by_analogy": true}], "energy_above_that_mixture_meV_per_atom": 85}, "structure": {"cell": {"a": 4.194, "c": 17.123}, "sites": [["Y", "1a", 0, 0, 0], ["Y", "2g", 0, 0, 0.2576], ["Ag", "1b", 0, 0, 0.5], ["Ga", "1c", 0.5, 0.5, 0], ["Ga", "1d", 0.5, 0.5, 0.5], ["Ga", "2h", 0.5, 0.5, 0.2367], ["Ga", "4i", 0, 0.5, 0.1275], ["Ga", "4i", 0, 0.5, 0.3881]], "relaxed_in": "r²SCAN", "before_relaxation": {"source": "a calculated one from the Alexandria database", "space_group": "P4/mmm", "cell": {"a": 4.278, "c": 16.885}, "sites": [["Y", "1a", 0, 0, 0], ["Y", "2g", 0, 0, 0.256], ["Ag", "1b", 0, 0, 0.5], ["Ga", "1c", 0.5, 0.5, 0], ["Ga", "1d", 0.5, 0.5, 0.5], ["Ga", "2h", 0.5, 0.5, 0.2458], ["Ga", "4i", 0, 0.5, 0.1278], ["Ga", "4i", 0, 0.5, 0.3862]]}}, "notes_on_the_results": {"notes": ["DFT reaches this structure both by itself and after a learned potential has taken the relaxation's first steps. No distortion of lower symmetry was looked for, except any that an order of spins or orbitals brings, so the crystal may be unstable against one.", "No moments survive from a start with parallel spins."]}, "run_times": {"relaxation_and_ground_state": ["The learned potential PET-MAD, first guess at the structure, which DFT may not use (16 atoms): 16 s on 4 vCPUs (AMD EPYC).", "r²SCAN single point, 4 runs (16 atoms): from 21 s (144 k-points, light settings) to 38 s (144 k-points, spin-polarised, light settings) on 4 vCPUs (Intel Xeon), summing to 2.1 min.", "r²SCAN single point (16 atoms, 726 k-points): 12 s on 16 vCPUs (AMD EPYC).", "r²SCAN relaxation, 2 runs (16 atoms): 15 s (243 k-points, 6 steps) and 25 s (726 k-points, 5 steps) on 16 vCPUs (AMD EPYC).", "r²SCAN relaxation (16 atoms, 50 k-points, 7 steps): 44 s on 4 vCPUs (Intel Xeon).", "r²SCAN single point with band energies (16 atoms, 196 k-points, bands at 100 k-points): 19 s on 16 vCPUs (Intel Xeon).", "Together these used 31 vCPU-minutes."]}}